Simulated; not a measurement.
{"series": "On bare monoclinic ZrO₂(-111), one Zr atom takes one OiPr after another", "what_changes": "their number", "about": "These values are gathered from the members' own records, and the series may have further members that aren't given here. A pair of members is compared in the methods that have both. The methods disagree on it if two put it in opposite orders, each by more than any stated margin, and it's otherwise too close to tell if one is within that margin. Signs are counted likewise. A percentage is null where the mean size is within the margin. Agreement between methods doesn't show that they're right.", "quantities": [{"quantity": "the energy to take up the last ligand from its acid, in eV", "methods_and_checks": ["A model of a step in thermal atomic layer etching. Materials and reagents are varied systematically, so this pair needn't be a known or workable etch. Each value is the energy of its equation's right side less the left, so a large positive one is a very unfavourable step. What isn't in square brackets is a gas. Each gas is the one written molecule, though some would condense or form dimers, as those of Al and Ga do strongly. Plane-wave PAW DFT, with no zero-point terms. Learned potentials proposed the structures, r²SCAN+rVV10 converged them, and any other method is a single point on those. RPBE has no dispersion term, so can put a state that dispersion binds, as it does a large adsorbed molecule, far too high. This sort missed our check against whether acetylacetone etches oxide powders continuously, a little or not at all, which tests only an order. Over 9 cases, the energy of an atom's whole removal from one flat face in r²SCAN+rVV10 put 7 of 20 like pairs (35%) in the measured order, where the mark was 75% and chance gives 50%. So these energies alone don't tell which oxides an acid etches. No other acid was tested. Split afterwards, 4 of 6 pairs of one valence were right, but only 3 of the other 14. The likely reason is that these energies lack the entropy of the gas that is used up, and so favour a metal that takes more ligands. With two or more ligands on the atom, one search alone can miss a far lower form. "], "members": [{"member": "1", "note": "[surface] + iPrOH → [Zr with 1 OiPr, 1 H]. With 1 OiPr, a ligand is mainly bonded to a neighbouring Zr atom. OiPr is isopropoxide.", "r²SCAN+rVV10": -1.89, "HSE06-D3(BJ)": -1.84, "rev-vdW-DF2": -1.62, "RPBE": -0.41, "ωB97M-V": -2.02}, {"member": "2", "note": "[Zr with 1 OiPr, 1 H] + iPrOH → [Zr with 2 OiPr, 2 H]. With 1 OiPr, a ligand is mainly bonded to a neighbouring Zr atom. With 2 OiPr, 1 of the surface's own O has changed site. That state's energy includes this, on which the methods can differ much. With 2 OiPr, a ligand is mainly bonded to a neighbouring Zr atom. OiPr is isopropoxide.", "r²SCAN+rVV10": -1.67, "HSE06-D3(BJ)": -1.65, "rev-vdW-DF2": -1.41, "RPBE": -0.09, "ωB97M-V": -1.79}, {"member": "3", "note": "[Zr with 2 OiPr, 2 H] + iPrOH → [Zr with 3 OiPr, 3 H]. With 2 OiPr, 1 of the surface's own O has changed site. That state's energy includes this, on which the methods can differ much. With 2 OiPr, a ligand is mainly bonded to a neighbouring Zr atom. With 3 OiPr, 2 of the surface's own O have changed site. That state's energy includes this, on which the methods can differ much. With 3 OiPr, a ligand is mainly bonded to a neighbouring Zr atom. OiPr is isopropoxide. By a learned potential, the surface with 3 OiPr on its Zr atom and 3 H on its O atoms is metastable by about 0.6 eV.", "HSE06-D3(BJ)": -0.85, "rev-vdW-DF2": -0.58, "ωB97M-V": -0.85}, {"member": "4", "note": "[Zr with 3 OiPr, 3 H] + iPrOH → [Zr with 4 OiPr, 4 H]. With 3 OiPr, 2 of the surface's own O have changed site. That state's energy includes this, on which the methods can differ much. With 3 OiPr, a ligand is mainly bonded to a neighbouring Zr atom. With 4 OiPr, the Zr atom has moved 2.4 Å from its site, and is already partly removed. OiPr is isopropoxide. By a learned potential, the surface with 3 OiPr on its Zr atom and 3 H on its O atoms is metastable by about 0.6 eV. Its own record lists a doubt.", "r²SCAN+rVV10": -0.73, "HSE06-D3(BJ)": -0.73, "rev-vdW-DF2": -0.83, "ωB97M-V": -0.59}]}]}